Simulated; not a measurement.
{"formula": "Ba3LaZn4", "space_group": "P4/mmm", "property": "orbital make-up of the electronic states", "method": {"name": "r²SCAN, with Löwdin's projections of the states", "program": "our DFT code", "known_error": "In our tests on 61 crystals, our DFT code and VASP agreed within 0.05 eV on a centre and 1 point on a share nine times in ten, but another choice of orbitals often changes a share by 10 to 60% of itself, and typically moves a centre by 0.1 eV, or by 0.3 for an early metal's d and 0.7 for a metal's p."}, "notes": ["Our DFT code projects the states on free atoms' orbitals, made orthogonal by Löwdin's method, and our own script averages over energy, so counts and shares are approximate.", "A shell's centre is the mean energy of the middle 80% of its filled states, over all its element's atoms, and its marks are the means around their 10% and 90% points. Its count includes its share of the bonds, so a formally empty shell has one too.", "In our tests against measurement (in arXiv:1505.05245 and arXiv:2007.11150), r²SCAN put the d states of Zn and Cd 1.6 to 3.2 eV too high.", "Energies are from the Fermi level, and states are counted down to −12 eV, or −17 for Ba 5p, La 5d and Zn 3d. A shell may have gaps between its marks, so its centre is a mean and needn't be a level. Weight in a distant band can pull a mark far out, and the centre too.", "Densities of states are of both spins, and are converged to about 5%, except beside narrow peaks and in dips. Those at the Fermi level are averaged over about 0.1 eV, so beside a steep edge they take in its tail.", "The rest of the states lies in shells that aren't named, such as most elements' outer s, or in no orbital, as between the atoms. Most metals' empty p shells aren't projected on, so their neighbours' counts and shares take in part of that weight.", "The empty d shell of Ba is projected on for the shares, and not for the counts.", "The d shells of Ba and La are wide enough to take in part of the neighbours' states, so their weight in the filled states and at the Fermi level can be too high.", "The f shell of La is empty in the free atom, so its count is mixed in from other states, and its weight in the filled states and at the Fermi level depends much on the projection.", "These states are calculated without spin–orbit coupling, which would split Ba 5p."], "caution": "The crystal's structure or ground state is in some doubt; see the notes after the results.", "structure": {"cell": {"a": 3.986, "c": 15.989}, "sites": [["Ba", "1a", 0, 0, 0], ["Ba", "2g", 0, 0, 0.2598], ["La", "1b", 0, 0, 0.5], ["Zn", "2h", 0.5, 0.5, 0.1268], ["Zn", "2h", 0.5, 0.5, 0.4015]], "relaxed_in": "r²SCAN", "starting_structure": "a calculated one from the Alexandria database"}, "values": {"filled_shells": {"Ba 5p": {"electrons_per_atom": 6.0, "centre_eV": -14.1, "lower_mark_eV": -14.4, "upper_mark_eV": -13.8}, "La 5d": {"electrons_per_atom": 2.9, "centre_eV": -1.48, "lower_mark_eV": -4.4, "upper_mark_eV": -0.2}, "La 4f": {"electrons_per_atom": 0.2, "centre_eV": -0.81, "lower_mark_eV": -3.8, "upper_mark_eV": -0.1}, "Zn 3d": {"electrons_per_atom": 10.0, "centre_eV": -7.2, "lower_mark_eV": -7.3, "upper_mark_eV": -7.1}}, "states_at_the_fermi_level_per_eV_per_atom": 0.63, "mean_states_per_eV_per_atom_in_ranges_from_the_fermi_level": {"−1.5 to 0 eV": 0.72, "−0.3 to 0 eV": 0.83, "0 to 0.3 eV": 0.66, "0 to 1.5 eV": 0.8}, "shares_at_the_fermi_level_percent": {"Ba 5d": 48, "La 5d": 17, "La 4f": 3, "the rest": 33}, "states_at_the_fermi_level_per_eV_per_atom_of_its_element": {"Ba 5d": 0.8, "La 5d": 0.84, "La 4f": 0.13, "Zn 3d": 0.006}}, "ground_state": {"method": "r²SCAN", "program": "our DFT code", "energy_above_hull_meV_per_atom": 55, "magnetic_order": "ferromagnetic", "kind_of_order_is_decided_in_this_method": false}, "notes_on_the_results": {"notes": ["Within 1.5 eV of the Fermi level the density of states, per eV and atom and averaged over about 0.1 eV, is highest (1.09) at −0.45 eV. Within 1.5 eV of the Fermi level it is lowest (0.20) at the lower end of that range.", "The remaining notes are on the crystal's structure and ground state.", "The magnetic order is undecided, since a rougher run with opposed spins, which are slight within the atomic spheres, ended near or below parallel spins and wasn't followed up. DFT often gives a metal weak moments that the real one lacks, so this one's may not be real."]}, "run_times": {"this_property": ["Our DFT code, r²SCAN single point with density of states, 2 runs (8 atoms, 243 k-points, 1,445-point k-mesh for the density of states, spin-polarised): 37 to 38 s each on 16 vCPUs (AMD EPYC).", "Of these, the runs added for the analysis of the shells (methods run: r²SCAN) used 9.9 vCPU-minutes.", "Of these, the runs added for the analysis of the Fermi level (methods run: r²SCAN) used 10 vCPU-minutes.", "A calculation may also rest on runs that weren't added for it."]}}